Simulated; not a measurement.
{"formula": "MgCd3Te4", "space_group": "P-43m", "property": "refractive index and optical absorption", "method": {"name": "r²SCAN+rVV10 by independent particles, moved to HSE06's gap, without excitons, local fields, phonons or spin–orbit coupling", "program": "dft", "known_error": "In our tests on 54 crystals with direct gaps over 1.2 eV, it missed the refractive index measured below the gap by 3% on average, while Abbe numbers were about a quarter too high, and absorption near the edge was often only half the measured."}, "notes": ["The onsets share the error of HSE06's gap. In our tests on 150 semiconductors to which it gave 1 to 4 eV, HSE06 missed the measured gap by 0.3 eV on average, and was up to about 1 eV too narrow in ionic ones.", "The remaining notes are on the crystal's structure and ground state.", "The gap in r²SCAN+rVV10 is typically 20 to 30% too narrow, by our tests.", "With spin–orbit coupling a gap in r²SCAN+rVV10 is usually too narrow, so it needn't be nearer the real one than the gap without."], "caution": "Some of these results are doubtful; see the notes after them.", "structure": {"cell": {"a": 6.496}, "sites": [["Mg", "1a", 0, 0, 0], ["Cd", "3c", 0, 0.5, 0.5], ["Te", "4e", 0.2472, 0.2472, 0.2472]], "relaxed_in": "r²SCAN+rVV10", "starting_structure": "a calculated one from the Alexandria database"}, "values": {"refractive_index_at_long_wavelengths": 2.56, "electronic_permittivity": 6.56, "refractive_index_at_589_nm": 2.92, "abbe_number": null, "onset_of_direct_absorption_at_1_per_μm_eV": 2.02, "onset_above_band_gap_eV": 0.03, "onset_of_direct_absorption_at_10_per_μm_eV": 3.14, "direct_absorption_at_589_nm_per_μm": 2.1, "efficiency_of_an_ideal_solar_cell_0.5_μm_thick_by_direct_absorption_percent": 21.5}, "ground_state": {"method": "r²SCAN+rVV10", "program": "dft", "energy_above_hull_meV_per_atom": 2, "magnetic_order": "none"}, "notes_on_the_results": {"notes": ["Every transition is moved up by 0.37 eV, which makes the least direct gap 2.00 eV, as in HSE06. That is also its band gap.", "The transition across r²SCAN+rVV10's least direct gap, at Γ, is allowed: its Kane energy 2|p|²/m is 11.89 eV, as a mean over polarisations. That is summed over the 3 transitions within about 0.03 eV of the lowest.", "Up to 9 eV, the mean ε₂, smoothed, has peaks of 7.9 at 3.6 eV, 17 at 5.0 eV and 9.2 at 6.5 eV.", "Light of 589 nm lies above the direct gap, so the index there is the real part of a complex one, which we haven't tested and which can change fast with the wavelength. The index rises by 0.1666 from 656 to 486 nm, for an Abbe number of 11.5, which doesn't count, since the crystal absorbs at or near those wavelengths.", "Sunlight (AM1.5G) offers 14.6 mA/cm² above the band gap of 2.00 eV, of which a film 500 nm thick on a mirror, with no reflection at its front, absorbs 13.7. With only the radiative loss of a perfect absorber with that gap, a film's efficiency would be 21.5%.", "Spin–orbit coupling, which is left out, narrows the least direct gap by 0.30 eV, and may move the onsets by as much. The absorption at 589 nm could then be much stronger. A solar cell's efficiency could be far from this one."]}, "run_times": {"this_property": ["HSE06 single point with band energies (8 atoms, 32 k-points, bands at 1 k-point): 23 s on 16 vCPUs (AMD EPYC).", "r²SCAN+rVV10 single point with independent-particle optics, 2 runs (8 atoms, 54 k-points): 19 s (1 k-point for the optics, 17 empty bands) and 56 s (48 empty bands) on 4 vCPUs (AMD EPYC).", "Together these used 11 vCPU-minutes."]}}